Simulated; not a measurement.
{"material": "amorphous Ni₆₇Si₃₃", "family": "amorphous metals", "design": {"base": "Ni", "second": "Si", "second_percent": 33, "third": null, "third_percent": 0, "fourth": null, "fourth_percent": 0}, "nominal_atomic_percent": {"Ni": 67.0, "Si": 33.0}, "method": "One cell of this glass, which learned potentials quenched from the melt and DFT then relaxed. One cell's values scatter about the glass's. So fast a quench leaves more disorder than a real glass has, and the composition may really crystallise or unmix. VASP then calculated the cells in r²SCAN at one k-point, without spin. A cell counts as relaxed if no force is over 0.15 eV/Å. For the moduli, our DFT code relaxed the atoms of this cell further, to a tolerance of 0.01 eV/Å, in r²SCAN at one k-point, at VASP's volume and with spin treated as in VASP. No atom moved by more than 0.02 Å. Our DFT code then relaxed the atoms again under each of six strains, at ±1%. A cell gives no moduli if an atom then moves by over 0.15 Å. One k-point is coarse for a metal, so a finer mesh could move the moduli either way. The moduli are Voigt's averages, an upper bound. Neighbours are counted within the mean of their solid-angle shells, and their means are over the atoms. The mean bond length averages each kind of bond's median. The formation energy is from the elements' crystals and molecules, whose runs had their own cutoff and k-meshes, with no correction.", "check_against_measurements": {"summary": "Against measurements on amorphous metals, this method's mean error, and its root-mean-square error in a change, were: density 3% high and 9% (31 cases); Young's modulus 9% low and 17% (58 cases, and 2 with no value). Over amorphous materials of all sorts, they were 1% high and 2% for 50 bond lengths, and 1% high and 13% for 53 coordination numbers. No formation energy or thermal conductivity was compared. Magnetisations were compared almost only for alloys rich in Fe, Co and Ni. The spins start parallel, so a dilute alloy can keep a moment here and really be no ferromagnet, as Co₄₅Y₅₅ did, with 0.12 T. Moduli for which DFT relaxed the atoms under strain, as here, weren't compared with measurements. In those that were, a learned potential proposed how the atoms shift, which relaxes them less fully, and so gives stiffer values. So this record's method is probably further below measured moduli, on average, than that comparison shows.", "properties": {"density": {"bar": "missed, with an error in a change of 9%, against a bar of 5.5% and 80% for predicting no change", "least_change_taken_as_resolved": "10%"}, "Young's modulus": {"bar": "unchecked", "least_change_taken_as_resolved": "22%"}}}, "atoms_in_the_cell": {"Ni": 67, "Si": 33}, "density_g_per_cm3": 7.381, "youngs_modulus_gpa": 139.993, "mean_coordination": 11.84, "mean_bond_length_angstrom": 2.463, "formation_energy_ev_per_atom": -0.416, "bulk_modulus_gpa": 202.208, "shear_modulus_gpa": 50.553, "failures": [], "structure_from_the_learned_potential": {"cubic_cell_side_angstrom": 10.298, "positions_angstrom": {"Ni": [[1.31, 8.554, 1.785], [9.977, 3.19, 8.317], [7.486, 2.41, 5.022], [1.15, 7.28, 8.017], [0.31, 6.215, 0.812], [3.484, 8.05, 8.291], [4.506, 6.048, 1.315], [3.776, 5.301, 5.377], [6.142, 2.033, 1.496], [9.941, 8.925, 3.795], [4.179, 4.854, 9.451], [8.064, 8.045, 5.695], [7.436, 3.223, 7.462], [2.329, 0.349, 0.837], [3.643, 7.034, 3.56], [4.428, 3.705, 7.33], [2.986, 1.613, 6.724], [5.981, 6.905, 4.891], [2.169, 3.463, 8.296], [2.519, 6.521, 9.945], [7.103, 8.728, 3.47], [7.89, 9.29, 7.866], [7.484, 4.811, 4.233], [0.731, 5.048, 7.011], [1.357, 4.585, 4.713], [6.65, 0.936, 9.527], [8.506, 1.446, 0.96], [6.641, 10.116, 5.379], [2.147, 4.159, 0.681], [3.64, 7.682, 6.012], [3.243, 4.368, 3.015], [0.156, 10.24, 10.188], [6.398, 9.966, 1.495], [3.939, 9.687, 2.576], [1.833, 2.375, 3.906], [9.326, 1.768, 6.438], [5.124, 6.154, 7.265], [9.847, 3.79, 0.486], [7.154, 7.049, 8.555], [9.744, 2.902, 4.109], [8.829, 5.242, 8.833], [8.911, 1.072, 8.713], [6.861, 4.347, 1.209], [7.535, 5.659, 6.587], [9.411, 7.829, 9.548], [2.151, 8.795, 4.412], [5.759, 3.112, 9.557], [4.552, 9.919, 6.779], [5.586, 9.159, 8.989], [9.09, 5.058, 2.482], [9.685, 6.086, 5.347], [5.375, 1.878, 5.952], [3.613, 0.647, 4.602], [0.565, 1.886, 1.826], [6.755, 7.818, 0.46], [0.979, 1.071, 7.913], [8.094, 0.708, 3.348], [0.889, 0.552, 5.312], [8.969, 8.021, 1.695], [6.93, 6.441, 2.398], [0.279, 8.488, 6.059], [3.859, 8.555, 0.463], [3.448, 2.29, 9.983], [3.104, 0.067, 8.813], [5.503, 3.147, 3.65], [3.74, 1.861, 2.327], [0.661, 6.69, 3.339]], "Si": [[5.72, 0.839, 3.488], [2.273, 9.582, 6.691], [1.091, 2.808, 6.218], [10.176, 9.435, 8.038], [9.247, 7.057, 7.384], [5.332, 7.987, 2.231], [8.575, 6.999, 3.726], [7.922, 2.972, 2.725], [4.594, 0.466, 0.398], [8.287, 6.087, 0.543], [4.772, 1.535, 8.198], [1.693, 6.681, 5.414], [4.532, 3.698, 1.195], [9.064, 4.024, 6.026], [5.262, 5.367, 3.395], [2.312, 6.306, 1.88], [7.125, 1.008, 7.216], [1.714, 8.637, 9.825], [1.798, 0.287, 3.073], [8.927, 10.168, 5.341], [0.838, 4.121, 2.565], [5.928, 4.226, 5.75], [4.781, 8.925, 4.561], [8.095, 9.602, 10.21], [7.998, 3.041, 9.722], [9.75, 10.165, 2.019], [6.441, 4.937, 8.598], [5.012, 6.956, 9.537], [6.02, 8.205, 6.862], [1.115, 2.125, 9.943], [0.851, 5.071, 9.252], [2.919, 5.698, 7.625], [3.577, 3.089, 5.058]]}}, "structure_relaxed_by_dft": {"cubic_cell_side_angstrom": 10.302, "positions_angstrom": {"Ni": [[1.284, 8.562, 1.754], [9.985, 3.211, 8.308], [7.503, 2.399, 5.009], [1.12, 7.269, 8.055], [0.297, 6.191, 0.818], [3.481, 8.025, 8.281], [4.421, 6.026, 1.345], [3.665, 5.279, 5.413], [6.119, 2.042, 1.508], [9.959, 8.895, 3.809], [4.172, 4.859, 9.448], [8.079, 8.113, 5.678], [7.507, 3.218, 7.428], [2.352, 0.368, 0.822], [3.659, 7.017, 3.585], [4.416, 3.695, 7.331], [3.001, 1.597, 6.738], [5.989, 6.881, 4.914], [2.186, 3.478, 8.303], [2.514, 6.575, 9.999], [7.069, 8.684, 3.441], [7.877, 9.277, 7.935], [7.452, 4.814, 4.239], [0.753, 5.044, 7.004], [1.23, 4.573, 4.693], [6.664, 0.925, 9.543], [8.485, 1.499, 1.015], [6.67, 10.14, 5.348], [2.173, 4.182, 0.668], [3.651, 7.68, 6.0], [3.208, 4.343, 3.035], [0.147, 10.27, 10.229], [6.376, 9.982, 1.506], [3.944, 9.68, 2.59], [1.838, 2.387, 3.904], [9.355, 1.776, 6.42], [5.119, 6.146, 7.284], [9.884, 3.78, 0.456], [7.135, 7.033, 8.587], [9.746, 2.791, 4.05], [8.859, 5.291, 8.845], [8.917, 1.068, 8.705], [7.011, 4.276, 1.08], [7.57, 5.665, 6.6], [9.437, 7.867, 9.598], [2.161, 8.8, 4.399], [5.768, 3.104, 9.539], [4.594, 9.912, 6.755], [5.574, 9.146, 8.981], [9.077, 5.024, 2.469], [9.709, 6.191, 5.422], [5.408, 1.897, 5.991], [3.637, 0.665, 4.619], [0.597, 1.863, 1.824], [6.779, 7.866, 0.466], [0.993, 1.091, 7.923], [8.038, 0.677, 3.304], [0.955, 0.56, 5.315], [8.968, 8.003, 1.754], [6.886, 6.381, 2.351], [0.307, 8.538, 6.095], [3.864, 8.591, 0.45], [3.465, 2.307, 9.98], [3.097, 0.05, 8.793], [5.461, 3.127, 3.687], [3.728, 1.858, 2.315], [0.579, 6.668, 3.326]], "Si": [[5.694, 0.838, 3.478], [2.307, 9.567, 6.695], [1.101, 2.8, 6.229], [10.177, 9.468, 8.069], [9.202, 7.162, 7.422], [5.312, 7.959, 2.196], [8.502, 6.927, 3.758], [7.849, 2.995, 2.781], [4.6, 0.473, 0.369], [8.287, 6.124, 0.538], [4.785, 1.507, 8.207], [1.685, 6.692, 5.361], [4.564, 3.72, 1.2], [9.112, 4.039, 5.929], [5.234, 5.344, 3.427], [2.267, 6.328, 1.926], [7.139, 0.99, 7.222], [1.725, 8.686, 9.811], [1.821, 0.29, 3.064], [8.973, 10.231, 5.256], [0.828, 4.114, 2.528], [5.929, 4.25, 5.783], [4.813, 8.912, 4.56], [8.129, 9.639, 10.262], [8.046, 3.014, 9.671], [9.754, 10.163, 2.043], [6.461, 4.903, 8.56], [5.004, 6.955, 9.599], [6.052, 8.185, 6.856], [1.136, 2.144, 9.945], [0.871, 5.083, 9.248], [2.906, 5.72, 7.639], [3.583, 3.067, 5.083]]}}, "run_times": ["tight r²SCAN relaxation in our DFT code, 6 runs (100 atoms): 16 to 34 s each on 16 vCPUs (AMD EPYC).", "r²SCAN relaxations in our DFT code at a strain of each sign, 21 runs (100 atoms): 32 to 206 s each on 16 vCPUs (AMD EPYC, Intel Xeon)."]}